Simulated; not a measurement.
{"formula": "La2Ru3Ge", "space_group": "R-3m", "property": "Bader charges", "method": {"name": "r²SCAN, with Bader's analysis of the density", "program": "our DFT code", "known_error": "In our tests on over 100 crystals, our DFT code's and VASP's mean charges of an element differed by 0.01 e in the median, and by about 0.3 e at most, in perchlorates, where our DFT code's match a calculation with all the electrons."}, "notes": ["A Bader charge is not an oxidation state: in a salt it's usually smaller, and in an alloy it also counts how the atoms share the space.", "Our own script averages the atoms' charges, and gives any maximum of the density on a bond between two like atoms of a non-metal or metalloid to those atoms.", "Electrons between the atoms, as in an electride, count as an atom's unless the density has a maximum there."], "values": {"mean_charges_e": {"La": 1.24, "Ru": -0.72, "Ge": -0.31}, "mean_basin_volumes_Å3": {"La": 19.6, "Ru": 19.2, "Ge": 16.4}}, "structure": {"cell": {"a": 5.7, "c": 12.062}, "sites": [["La", "6c", 0, 0, 0.3676], ["Ru", "9d", 0.5, 0, 0.5], ["Ge", "3a", 0, 0, 0]], "relaxed_in": "r²SCAN", "starting_structure": "a calculated one from the Alexandria database"}, "ground_state": {"method": "r²SCAN", "program": "our DFT code", "energy_above_hull_meV_per_atom": 73, "magnetic_order": "none"}, "run_times": {"this_property": ["Our DFT code, r²SCAN single point with Bader charges (6 atoms, 784 k-points): 16 s on 4 vCPUs (AMD EPYC)."]}}